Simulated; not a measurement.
{"formula": "SmCuSi", "space_group": "P6_3/mmc", "property": "surface energy and work function", "of": {"face": "(0 0 0 1)", "termination": "half a plane of Sm, with CuSi at 1.98 Å beneath it as cut"}, "method": {"name": "r²SCAN on a slab", "program": "our DFT code", "known_error": "In our r²SCAN tests, work functions were 0.2 eV too low on average and up to 0.7 (37 faces of 16 crystals), and five elements' mean surface energies within 21% of measurement; compounds' are untested."}, "notes": ["The surface stress is rough: in our test on one face of a metal, it went from 0.8 to 1.9 N/m with the mesh and the thickness.", "The cut leaves half of one plane on each side, and a face that ends in a whole plane can have very different values.", "The cut breaks 20.2 Sm–Cu (3.10 Å) and 20.2 Sm–Si (3.10 Å) bonds per nm², for the two new faces together.", "The slab is bare and stoichiometric. A learned potential (PET-OMat) chose its cut and starting positions, from which r²SCAN relaxed it. A reconstruction may have been missed, and no other thickness was tried.", "The remaining notes are on the crystal's structure and ground state.", "Sm is calculated as trivalent, with its 4f electrons held in the core, so their moment and levels are left out. Its PAW file is pslibrary's, regenerated with an added f projector that was set by agreement with VASP."], "caution": "The crystal's structure or ground state is in some doubt; see the notes after the results.", "values": {"surface_energy_J_per_m2": 1.61, "work_function_eV": 1.93, "tensile_surface_stress_averaged_over_directions_N_per_m": 0.2, "outer_atoms_move_out_from_slab_middle_A": {"Sm": -0.36}}, "structure": {"cell": {"a": 4.138, "c": 7.915}, "sites": [["Sm", "2a", 0, 0, 0], ["Cu", "2c", "1/3", "2/3", 0.25], ["Si", "2d", "1/3", "2/3", 0.75]], "relaxed_in": "r²SCAN", "starting_structure": "a measured one from the Crystallography Open Database", "slab": {"atoms": 24, "thickness_A": 15.8, "surface_cell": {"a": 4.14, "b": 7.17, "gamma": 90.0}}}, "ground_state": {"method": "r²SCAN", "program": "our DFT code", "energy_above_hull_meV_per_atom": 0, "magnetic_order_without_4f_moments": "none"}, "notes_on_the_results": {"notes": ["Another cut of this face gives 1.77 J/m², as the mean of its two sides.", "The remaining notes are on the crystal's structure and ground state.", "Learned potentials relaxed some other structures of this formula and put them higher, and DFT didn't calculate them, so one may still be lower."]}, "run_times": {"this_property": ["The learned potential PET-OMat, first guess at the structure, which DFT may not use (6 atoms): 8 s on 4 vCPUs (AMD EPYC).", "The learned potential PET-OMat, screening and relaxations of candidate slabs, 3 runs (at most 112 atoms): from 34 s (1 face) to 2.6 min (13 faces) on 16 vCPUs, summing to 4.3 min.", "Our DFT code, r²SCAN relaxation in a fixed cell, 5 runs (cell with vacuum): from 18 s (12 atoms, 81 k-points, 6 steps) to 52 s (24 atoms, 54 k-points, 6 steps) on 16 vCPUs (AMD EPYC), summing to 3.5 min.", "Our DFT code, r²SCAN single point, 5 runs: from 21 s (12 atoms, 1,008 k-points) to 46 s (24 atoms, 98 k-points, cell with vacuum) on 16 vCPUs (AMD EPYC), summing to 3.4 min.", "Our DFT code, r²SCAN single point, 4 runs: from 16 s (6 atoms, 1,764 k-points) to 93 s (6 atoms, 2,100 k-points) on 4 vCPUs (AMD EPYC), summing to 3.9 min.", "Together these used 3.2 vCPU-hours.", "These runs were for 5 cuts of its faces together."]}}